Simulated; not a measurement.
{"fragment": "Rh(cyclo[CCHCHCHCH])", "formula": "RhC5H4", "face": "Rh(211)", "about": "Part of a network of reactions for the thermal atomic layer deposition of Rh on itself. The slab was cut from the crystal at rev-vdW-DF2's lattice (a = 3.811 Å), and is 8.4 Å thick, with its lowest 50% of atoms held. It has (111) terraces three atoms wide, between (100) steps. In rev-vdW-DF2's tests of this slab with Cl, CO and an adatom, a finer k-mesh than the energies' moved an energy of adsorption by up to 0.02 eV (1.3%), a wider cell (where the site was the same) by 0.006 eV (0.4%), and more held layers by 0.03 eV (1.7%), where the percentages are of those energies' mean size. The clean slab has no moment in rev-vdW-DF2, but r²SCAN+rVV10 has a magnetic state that is 2 meV an atom lower, which isn't used.", "method": "Plane-wave PAW DFT. rev-vdW-DF2 made the structures and vibrations, from starts that learned potentials proposed, and r²SCAN+rVV10, optB88-vdW and RPBE are single points on those structures. optB88-vdW is close kin to rev-vdW-DF2, so their agreement shows little, and RPBE has no dispersion, so it binds large fragments too weakly. A star marks what is adsorbed. Each fragment is alone in its cell on a clean face, where a film that grows is crowded and rough. Energies are electronic, with no zero-point energy unless they say so. The slab is Rh72, with its lowest 36 atoms held, in a cell of 1.07 nm² by 25 Å, with a dipole correction. Its k-mesh is 2×2 shifted for structures and 3×3 for energies, which are extrapolated from a Gaussian smearing of 0.2 eV. Each energy had a search for lower electronic states. rev-vdW-DF2's also tested for a magnet, and the other methods have spin only where it found one. Free molecules and solids were relaxed in rev-vdW-DF2 too, in cells and meshes of their own, and each method has one cutoff for them and the slab. Atoms count as bonded within 1.22 times the sum of their covalent radii plus 0.1 Å, and hollows of different stacking aren't told apart. Wavenumbers are with the slab held still, so by the reduced mass the stretch of a bond to one of its atoms is too low, by up to about half where that atom is much the lighter.", "search": "The learned potential PET-MAD relaxed 112 starts, which were made by docking it at random sites. It then tried 96 changes to the lowest. Another learned potential relaxed 144 more starts. DFT relaxed 5 of the proposed structures.", "known_errors": ["Against 9 binding energies of H, O and small molecules on Ru, Rh and Ir, derived from measurements, the mean absolute error was 0.33 eV (29% of the mean size) in rev-vdW-DF2, 0.49 (43%) in r²SCAN+rVV10, 0.33 (29%) in optB88-vdW and 0.29 (25%) in RPBE. In rev-vdW-DF2, all of them were too strong. RPBE's error is mostly that of NH₃ and two alkanes, which it binds too weakly or not at all. In rev-vdW-DF2, 7 differences between them of over 0.2 eV (0.61 on average) were 25% off, and 100% had the right sign. So rev-vdW-DF2 missed our pass mark (0.2 eV and 25%, with differences under 50% off and 85% right in sign). Trends between faces are barely tested. No measured case had a halogen, a precursor or a large ligand, or was on Mo or a compound.", "In all 26 whole reactions that were checked against tabulated enthalpies (of metal halides, carbonyls and RuO₄), all four methods put the way from the gaseous precursor to the film too far uphill, by a mean 1.6 to 1.9 eV a molecule (47% to 57% of the mean size). Their spread doesn't show this error, and how it's shared among the steps is unknown.", "A random 75 early fragments were searched again, about three times as hard and from another seed. In rev-vdW-DF2 that found a state over 0.1 eV lower (3% of a mean formation energy) in 6 of them, by at most 0.8 eV. The larger ones among them had had about 50 to 65 starts on PET-MAD, where later ones have 112."], "first_starts_that_became_something_else_on_PET-MAD": {"Rh(CHCHCHCHC)*": 2, "Rh(cyclo[CCCHCHCH])* + H*": 1}, "formation_energy_eV": {"reaction": "Rh(solid) + 5 CH4(g) → Rh(cyclo[CCHCHCHCH])* + 8 H2(g)", "rev-vdW-DF2": 4.49, "r²SCAN+rVV10": 4.97, "optB88-vdW": 4.58, "RPBE": 6.23, "range": "1.74 eV, 34% of their mean size (0.48 eV without RPBE)", "signs": "agree"}, "in_rev-vdW-DF2": {"bonded": "Rh to 5 Rh; C to 1 Rh (×5)", "bonds_to_the_slab_Å": {"Rh1–Rh(s)": [2.56, 2.56, 2.6, 2.69, 2.69], "C2–Rh(s)": [2.09], "C3–Rh(s)": [2.22], "C5–Rh(s)": [2.22], "C7–Rh(s)": [2.22], "C9–Rh(s)": [2.22]}, "own_bonds_Å": {"Rh1–C2": 2.08, "C2–C3": 1.49, "C3–C5": 1.44, "C5–C7": 1.46, "C2–C9": 1.49, "C7–C9": 1.44}, "bader_charge_e": -0.23, "bader_charges_e": {"Rh1": 0.11, "C2": -0.22, "C3": -0.1, "C5": -0.09, "C7": -0.09, "C9": -0.1}, "work_function_eV": {"clean": 5.15, "with_it": 4.59}, "d_band_centre_of_the_bonded_atoms_when_clean_eV": -1.71, "largest_move_of_a_slab_atom_Å": 0.11, "wavenumbers_cm-1": "100 111 113 176 203 223 294 337 360 556 598 743 750 754 773 824 846 927 983 988 1032 1073 1215 1270 1312 1344 3071 3072 3095 3107", "poses_and_their_eV_above_it_on_the_structures_mesh": [["Rh to 5 Rh; C to 1 Rh (×5)", 0.0], ["Rh to 5 Rh; C to 1 Rh (×5)", 0.09], ["Rh to 5 Rh; C to 1 Rh (×5)", 0.13], ["Rh to 5 Rh; C to 2 Rh; C to 1 Rh", 0.35], ["Rh to 5 Rh; C to 2 Rh; C to 1 Rh (×2)", 0.52]], "structure_Å": "Rh1 0.00 0.00 0.76; C2 1.26 1.54 1.38; C3 0.87 2.93 1.76; H4 -0.16 3.21 1.98; C5 2.03 3.64 2.21; H6 2.02 4.57 2.79; C7 3.16 2.72 2.21; H8 4.07 2.89 2.79; C9 2.70 1.44 1.76; H10 3.18 0.49 1.98; Rh(s) -1.09 0.87 -1.39; Rh(s) 1.07 -0.89 -1.39; Rh(s) 1.35 1.66 -0.70; Rh(s) -0.37 -2.57 0.05; Rh(s) -2.44 -0.88 0.05; Rh(s) 1.64 4.18 0.09; Rh(s) 3.76 2.45 0.09"}, "notes_on_the_results": {"doubts": ["It has a ring that lies on the slab, and holds its Rh by only one carbon, so it's well on the way to splitting."]}, "run_times": ["a search for a fragment's poses with the learned potential PET-MAD (82 atoms): 774 s on 16 vCPUs (Intel Xeon).", "relaxations with a learned potential, and not DFT (82 atoms): 24 s on one shared H100.", "rev-vdW-DF2 relaxation of a slab, 6 runs (72 to 82 atoms): 34 to 463 s each on 16 vCPUs (AMD EPYC, Intel Xeon).", "rev-vdW-DF2 single point on a slab, with a search for lower electronic states, 3 runs (72 to 82 atoms): 25 to 655 s each on 16 vCPUs (AMD EPYC, Intel Xeon).", "r²SCAN+rVV10 single point on a slab, with a search for lower electronic states, 2 runs (72 to 82 atoms): 122 to 263 s each on 16 vCPUs (AMD EPYC, Intel Xeon).", "optB88-vdW single point on a slab, with a search for lower electronic states, 2 runs (72 to 82 atoms): 38 to 138 s each on 16 vCPUs (AMD EPYC, Intel Xeon).", "RPBE single point on a slab, with a search for lower electronic states, 2 runs (72 to 82 atoms): 29 to 76 s each on 16 vCPUs (AMD EPYC).", "rev-vdW-DF2 force constants of an adsorbate by finite differences in the DFT code, 2 runs (82 atoms): 508 to 1,659 s each on 16 vCPUs (AMD EPYC, Intel Xeon)."]}